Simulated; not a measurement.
{"formula": "TiRh6Al", "space_group": "P4/mmm", "property": "electric field gradients and quadrupole couplings", "method": {"name": "r²SCAN", "program": "dft", "known_error": "In our tests on 74 crystals, 83 quadrupole couplings of various elements lay typically 10% from the measured ones, and within 25% four times in five, though small ones can be far off."}, "notes": ["The gradients are for atoms at rest. Vzz is the tensor's principal value of largest size. A coupling is the size of eQVzz/h, for the isotope's tabulated quadrupole moment Q (Stone, IAEA, INDC(NDS)-0833, 2021). A site's number counts its element's sites in the structure's order."], "caution": "Some of these results are doubtful; see the notes after them.", "structure": {"cell": {"a": 5.388, "c": 3.805}, "sites": [["Ti", "1a", 0, 0, 0], ["Rh", "2f", 0, 0.5, 0], ["Rh", "4k", 0.2522, 0.2522, 0.5], ["Al", "1c", 0.5, 0.5, 0]], "relaxed_in": "r²SCAN", "starting_structure": "a calculated one from the Alexandria database"}, "values": {"sites": {"Ti": {"Vzz_1e21_V_per_m2": -1.08, "asymmetry": 0.0, "isotope": "49Ti", "quadrupole_coupling_size_MHz": 6.46, "highest_NQR_line_MHz": 1.38}, "Rh1": {"Vzz_1e21_V_per_m2": 6.72, "asymmetry": 0.04}, "Rh2": {"Vzz_1e21_V_per_m2": -2.92, "asymmetry": 0.07}, "Al": {"Vzz_1e21_V_per_m2": 0.17, "asymmetry": 0.0, "Vzz_axis": "along c", "isotope": "27Al", "quadrupole_coupling_size_MHz": 0.587, "highest_NQR_line_MHz": 0.176}}}, "ground_state": {"method": "r²SCAN", "program": "dft", "energy_above_hull_meV_per_atom": 42, "magnetic_order": "none"}, "notes_on_the_results": {"notes": ["By Löwdin's projections, Al's p orbital along the axis of Vzz holds 0.74 electrons, and the two across it 0.78 each on average. These counts move charge from anions to cations, so they compare only between sites with like neighbours, and to about 0.03 electron. In our tests an imbalance of under 0.2 electron followed the gradient poorly.", "At Ti, Rh1 and Rh2, a coarser mesh of k-points may change the gradient by up to a quarter, or by 0.04 × 10²¹ V/m² where it is small."]}, "run_times": {"this_property": ["r²SCAN single point with electric field gradients (8 atoms, 3,564 k-points): 14 s on 16 vCPUs (AMD EPYC).", "r²SCAN single point with electric field gradients (8 atoms, 1,764 k-points): 27 s on 4 vCPUs (AMD EPYC).", "r²SCAN single point (8 atoms, 784 k-points): 20 s on 4 vCPUs (AMD EPYC).", "Together these used 6.9 vCPU-minutes."]}}